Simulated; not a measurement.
{"series": "AlH(iPr-amd)* (iPr-amd is N,N'-diisopropylacetamidinate, C8H17N2), on the clean faces of conductors", "what_changes": "the face", "about": "These values are gathered from the members' own records, and the series may have further members that aren't given here. A pair of members is compared in the methods that have both. The methods disagree on it if two put it in opposite orders, each by more than any stated margin, and it's otherwise too close to tell if one is within that margin. Signs are counted likewise. A percentage is null where the mean size is within the margin. Agreement between methods doesn't show that they're right.", "quantities": [{"quantity": "the energy of Al(solid) + 8 CH4(g) + 2 NH3(g) → AlH(iPr-amd)* + 10 H2(g), in eV", "methods_and_checks": ["Plane-wave PAW DFT. rev-vdW-DF2 made the structures and vibrations, from starts that learned potentials proposed, and r²SCAN+rVV10, optB88-vdW and RPBE are single points on those structures. optB88-vdW is close kin to rev-vdW-DF2, so their agreement shows little, and RPBE has no dispersion, so it binds large fragments too weakly. A star marks what is adsorbed. Each fragment is alone in its cell on a clean face, where a film that grows is crowded and rough. Energies are electronic, with no zero-point energy unless they say so. Against 9 binding energies of H, O and small molecules on Ru, Rh and Ir, derived from measurements, the mean absolute error was 0.33 eV (29% of the mean size) in rev-vdW-DF2, 0.49 (43%) in r²SCAN+rVV10, 0.33 (29%) in optB88-vdW and 0.29 (25%) in RPBE. In rev-vdW-DF2, all of them were too strong. RPBE's error is mostly that of NH₃ and two alkanes, which it binds too weakly or not at all. In rev-vdW-DF2, 7 differences between them of over 0.2 eV (0.61 on average) were 25% off, and 100% had the right sign. So rev-vdW-DF2 missed our pass mark (0.2 eV and 25%, with differences under 50% off and 85% right in sign). Trends between faces are barely tested. No measured case had a halogen, a precursor or a large ligand, or was on Mo or a compound. In all 26 whole reactions that were checked against tabulated enthalpies (of metal halides, carbonyls and RuO₄), all four methods put the way from the gaseous precursor to the film too far uphill, by a mean 1.6 to 1.9 eV a molecule (47% to 57% of the mean size). Their spread doesn't show this error, and how it's shared among the steps is unknown."], "members": [{"member": "Co(0001)", "note": "In DFT 3 of its 6 starts didn't stay whole, and the lowest of those became Al(iPr-amd)* + H*, so this minimum may be a high and short-lived one, whose energy is no guide to how strongly the face binds it.", "rev-vdW-DF2": 4.51, "r²SCAN+rVV10": 5.31, "optB88-vdW": 4.2, "RPBE": 8.45}, {"member": "CoAl(110)", "rev-vdW-DF2": 2.96, "r²SCAN+rVV10": 3.53, "optB88-vdW": 2.71, "RPBE": 5.94}, {"member": "Cu(111)", "rev-vdW-DF2": 4.33, "r²SCAN+rVV10": 4.85, "optB88-vdW": 3.98, "RPBE": 7.35}, {"member": "NiAl(100)", "rev-vdW-DF2": 3.54, "r²SCAN+rVV10": 4.28, "optB88-vdW": 3.13, "RPBE": 7.27}, {"member": "NiAl(110)", "rev-vdW-DF2": 4.06, "r²SCAN+rVV10": 4.68, "optB88-vdW": 3.8, "RPBE": 6.86}, {"member": "Ni₂Al₃(10-11)", "rev-vdW-DF2": 4.01, "r²SCAN+rVV10": 4.86, "optB88-vdW": 3.63, "RPBE": 7.59}, {"member": "η₂-CuAl(001)", "rev-vdW-DF2": 4.19, "r²SCAN+rVV10": 5.04, "optB88-vdW": 3.75, "RPBE": 7.9}, {"member": "θ-CuAl₂(001)", "rev-vdW-DF2": 4.72, "r²SCAN+rVV10": 5.73, "optB88-vdW": 4.29, "RPBE": 8.19}, {"member": "θ-CuAl₂(101)", "rev-vdW-DF2": 4.77, "r²SCAN+rVV10": 5.54, "optB88-vdW": 4.45, "RPBE": 7.43}], "agreement": {"margin": 0.05, "all methods but RPBE": {"on_each_member's_sign": {"agree": 9, "disagree": 0}, "on_each_pair's_order": {"agree": 31, "disagree": 3, "too_close_to_tell": 2}}, "all methods": {"on_each_member's_sign": {"agree": 9, "disagree": 0}, "on_each_pair's_order": {"agree": 26, "disagree": 9, "too_close_to_tell": 1}}, "r²SCAN+rVV10 against rev-vdW-DF2": {"on_each_member's_sign": {"agree": 9, "disagree": 0}, "on_each_pair's_order": {"agree": 32, "disagree": 1, "too_close_to_tell": 3}, "mean_difference": 0.748, "mean_absolute_difference_as_percent_of_the_mean_size": 18.1, "mean_absolute_difference_in_changes_between_members_as_percent_of_their_mean_size": 27.6}, "optB88-vdW against rev-vdW-DF2": {"on_each_member's_sign": {"agree": 9, "disagree": 0}, "on_each_pair's_order": {"agree": 33, "disagree": 0, "too_close_to_tell": 3}, "mean_difference": -0.35, "mean_absolute_difference_as_percent_of_the_mean_size": 8.5, "mean_absolute_difference_in_changes_between_members_as_percent_of_their_mean_size": 12.7}, "RPBE against rev-vdW-DF2": {"on_each_member's_sign": {"agree": 9, "disagree": 0}, "on_each_pair's_order": {"agree": 27, "disagree": 7, "too_close_to_tell": 2}, "mean_difference": 3.32, "mean_absolute_difference_as_percent_of_the_mean_size": 80.6, "mean_absolute_difference_in_changes_between_members_as_percent_of_their_mean_size": 82.4}}}]}